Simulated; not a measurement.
{"formula": "ZrTi2Ga", "space_group": "P2/m", "property": "relaxed structure and formation energy", "method": {"name": "r²SCAN", "program": "dft", "known_error": "On alloys and other crystals with few anions or none in our tests, it missed measured formation enthalpies by 0.05 eV per atom and volumes by 1.5% on average. Its competing phases and elements may have used any of our builds. Put on one zero, their energies agreed within 0.13 meV per atom in nine of ten, but about one magnetic run in fifty ended in another state."}, "notes": ["A learned potential took the relaxation's first steps, and DFT finished it. No distortion of lower symmetry was looked for, except any that an order of spins or orbitals brings, so the crystal may be unstable against one.", "The hull is built from a list of measured and predicted phases of these elements, in the same method. Most of those were relaxed by a learned potential and then loosely by DFT, which in a few left the potential's cell as it was.", "In our tests the cohesive energies of 22 transition metals missed by 0.4 eV per atom on average, and a compound carries its elements' errors in proportion.", "The states at the Fermi level are averaged over about 0.1 eV.", "A label such as Ti1 counts that element's sites, in the structure's order.", "The formation energy is relative to ω-Zr (lower in r²SCAN than its usual form), ω-Ti (lower in r²SCAN than its usual form) and α-Ga.", "Our list of phases has no other structure of this formula, so none was compared."], "structure": {"cell": {"a": 4.772, "b": 3.162, "c": 9.555, "beta": 93.05}, "sites": [["Zr", "2m", 0.2415, 0, 0.3906], ["Ti", "2m", 0.2866, 0, 0.8926], ["Ti", "2n", 0.1999, 0.5, 0.1232], ["Ga", "2n", 0.264, 0.5, 0.6612]], "relaxed_in": "r²SCAN", "before_relaxation": {"source": "a calculated one from the Alexandria database", "space_group": "P2/m", "cell": {"a": 4.807, "b": 3.152, "c": 9.594, "beta": 92.97}, "sites": [["Zr", "2m", 0.2412, 0, 0.3915], ["Ti", "2m", 0.2895, 0, 0.8937], ["Ti", "2n", 0.1977, 0.5, 0.1239], ["Ga", "2n", 0.264, 0.5, 0.661]]}}, "values": {"formation_energy_eV_per_atom": -0.308, "energy_above_hull_meV_per_atom": 94, "cohesive_energy_eV_per_atom": 4.78, "band_gap_eV": 0.0, "states_at_fermi_level_per_eV_per_atom": 0.84, "unenhanced_sommerfeld_coefficient_mJ_per_K2_per_mol_of_atoms": 1.99, "density_g_per_cm3": 5.92, "volume_Å3_per_atom": 18.0, "magnetic_order": "none", "dimensions_of_bonding": 3, "is_polar": false, "nearest_neighbours_Å": {"Ti–Ga": 2.72, "Ti–Ti": 2.76, "Zr–Ga": 2.9}, "neighbours": {"Zr": "6 Ga (4 at 2.90 and 2 at 3.03 Å), 4 Ti (2 at 3.00, 1 at 3.60 and 1 at 3.61 Å) and 4 Zr (1 at 3.15, 2 at 3.16 and 1 at 3.19 Å)", "Ti1": "2 Ga at 2.72 Å, 10 Ti at 2.76 to 3.51 Å and 2 Zr at 3.60 and 3.61 Å", "Ti2": "9 Ti at 2.76 to 3.16 Å, 2 Zr at 3.00 Å and 2 Ga at 3.10 and 3.20 Å", "Ga": "4 Ti (2 at 2.72, 1 at 3.10 and 1 at 3.20 Å), 6 Zr (4 at 2.90 and 2 at 3.03 Å) and 2 Ga at 3.16 Å [anticuboctahedron]"}, "lowest_mixture_of_other_formulas": [{"formula": "ZrTiGa", "space_group": "P4/nmm", "share_of_atoms": 0.75, "formation_energy_eV_per_atom": -0.535, "structure_is_from": "Alexandria"}, {"formula": "Ti", "share_of_atoms": 0.25}], "energy_above_that_mixture_meV_per_atom": 94}, "notes_on_the_results": {"notes": ["No lower state came from starting with parallel or opposed spins."]}, "run_times": {"relaxation_and_ground_state": ["The learned potential PET-MAD, first guess at the structure, which DFT may not use (8 atoms): 15 s on 4 vCPUs (Intel Xeon).", "r²SCAN single point, 16 runs (8 atoms): from 18 s (224 k-points, light settings) to 3.1 min (216 k-points, spin-polarised, light settings) on 4 vCPUs (Intel Xeon), summing to 16 min.", "r²SCAN single point, 3 runs: from 15 s (8 atoms, 616 k-points) to 18 s (16 atoms, 112 k-points, spin-polarised, light settings) on 16 vCPUs (Intel Xeon), summing to 48 s.", "r²SCAN relaxation (8 atoms, 252 k-points, 8 steps): 29 s on 16 vCPUs (Intel Xeon).", "r²SCAN single point with band energies (8 atoms, 288 k-points, bands at 407 k-points): 20 s on 16 vCPUs (Intel Xeon).", "Together these used 90 vCPU-minutes."]}}